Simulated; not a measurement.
{"formula": "Y4Ge3S12", "space_group": "R3c", "property": "refractive index and optical absorption", "method": {"name": "r²SCAN by independent particles, moved to HSE06's gap, without excitons, local fields, phonons or spin–orbit coupling", "program": "dft", "known_error": "In our tests on 54 crystals with direct gaps over 1.2 eV, it missed the refractive index measured below the gap by 3% on average, while Abbe numbers were about a quarter too high, and absorption near the edge was often only half the measured."}, "notes": ["The onsets share the error of HSE06's gap. In our tests on 150 semiconductors to which it gave 1 to 4 eV, HSE06 missed the measured gap by 0.3 eV on average, and was up to about 1 eV too narrow in ionic ones.", "Coordinates of k are in the reciprocal axes of the conventional cell.", "The remaining notes are on the crystal's structure and ground state.", "The gap in r²SCAN is typically 20 to 30% too narrow, by our tests."], "structure": {"cell": {"a": 19.19, "c": 7.752}, "sites": [["Y", "6a", 0, 0, 0], ["Y", "18b", 0.0091, 0.2365, 0.2221], ["Ge", "18b", 0.1469, 0.4684, 0.3363], ["S", "18b", 0.0635, 0.3921, 0.5418], ["S", "18b", 0.0901, 0.204, 0.5092], ["S", "18b", 0.1221, 0.0566, 0.2493], ["S", "18b", 0.1494, 0.3791, 0.1628]], "relaxed_in": "r²SCAN", "starting_structure": "a guess, made by putting other elements into another crystal's structure, and relaxing or resizing it with learned potentials"}, "values": {"refractive_index_at_long_wavelengths": 2.56, "electronic_permittivity": 6.53, "refractive_index_at_589_nm": 2.71, "refractive_index_at_589_nm_by_polarisation": {"across c": 2.71, "along c": 2.72}, "birefringence_at_long_wavelengths": 0.012, "birefringence_at_589_nm": 0.009, "abbe_number": 13, "onset_of_direct_absorption_at_1_per_μm_eV": 3.13, "onset_above_band_gap_eV": 0.18, "onset_of_direct_absorption_at_10_per_μm_eV": 3.61, "direct_absorption_at_589_nm_per_μm": 0, "efficiency_of_an_ideal_solar_cell_0.5_μm_thick_by_direct_absorption_percent": 3.2}, "ground_state": {"method": "r²SCAN", "program": "dft", "energy_above_hull_meV_per_atom": 20, "magnetic_order": "none"}, "notes_on_the_results": {"notes": ["Every transition is moved up by 0.59 eV, which makes the least direct gap 3.01 eV, as in HSE06. The band gap in HSE06 is 2.95 eV, and without phonons nothing is absorbed between the two.", "The transition across r²SCAN's least direct gap, at a point near k = (0.33, 0.08, 0), is weak: its Kane energy 2|p|²/m is 0.01 eV, as a mean over polarisations (0.02 across c and 0.00 along c). The first transition at that point whose mean Kane energy is 1 eV or more lies 1.23 eV higher.", "Some polarisation reaches 1 per μm at 3.12 eV, and at 3.23 eV all of them do, a spread of 0.11 eV. By axis, it is first reached at 3.12 eV across c and 3.23 eV along c.", "Up to 10 eV, the mean ε₂, smoothed by 0.1 eV, has a peak of 9.7 at 6.5 eV.", "Sunlight (AM1.5G) offers 2.1 mA/cm² above the band gap of 2.95 eV, of which a film 500 nm thick on a mirror, with no reflection at its front, absorbs 1.3 by direct transitions. With only the radiative loss of a perfect absorber with that gap, a film's efficiency would be 3.2%."]}, "run_times": {"this_property": ["HSE06 single point with band energies (38 atoms, 3×3×3 k-mesh, bands at 5 k-points): 1.9 min on 32 vCPUs (AMD EPYC).", "r²SCAN single point with independent-particle optics (38 atoms, 28 k-points, 353 bands, k·p interpolation between the k-points): 4.4 min on 4 vCPUs (AMD EPYC).", "r²SCAN single point with independent-particle optics (38 atoms, 28 k-points, 1 k-point for the optics, 102 empty bands): 39 s on 16 vCPUs (AMD EPYC).", "Together these used 90 vCPU-minutes."]}}